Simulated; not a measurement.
{"formula": "DyCu4In", "space_group": "F-43m", "property": "Seebeck coefficient against doping and temperature", "of": {"carriers": "electrons"}, "method": {"name": "Boltzmann equation at a constant relaxation time, on HSE06's bands without spin–orbit coupling, as our own script fitted them to its levels and r²SCAN's", "program": "Our DFT code and BoltzTraP2 26.3.1", "known_error": "In our tests on five undoped semimetals at 300 K, it had the wrong sign in two, and missed the measured coefficients by 8 to 79 μV/K, while it gave another, Fe₂VAl, a false gap of about 1 eV. In later tests with our DFT code on ScAs and WSi₂, whose bands overlap by over 1 eV, it had the right signs, and missed their small coefficients by up to 7 μV/K. Our only test on a doped crystal whose bands overlap by over 0.1 eV in r²SCAN was Cu₃SbSe₄, which is really a semiconductor, and there it missed measured coefficients by up to 370 μV/K. Those tests were with spin–orbit coupling."}, "notes": ["BoltzTraP2 interpolated the bands from 625 k-points that symmetry leaves distinct, and misses further points near the edges by about 1 meV.", "Each mass is that of one parabolic band with as many electrons and the same conductivity or Seebeck coefficient. Those are of the electrons alone, and count the undoped crystal's own among them.", "While one sign of carrier conducts, the coefficient depends on how the relaxation time changes with energy, and not on its length. The second set of values has scattering in proportion to the density of states, which in doped crystals missed measurements by more, nearly always falling short, and sometimes had the wrong sign. Among undoped semimetals it had the measured sign in CoSi, NbP, NbAs, TaAs and ScAs, but on r²SCAN's bands not in Fe₂VAl.", "Doping only moves the Fermi level in the static crystal's bands, which is crude at 10²¹ per cm³. Phonon drag and polarons are left out, and whether the crystal can be so doped or so heated isn't calculated.", "The remaining notes are on the crystal's structure and ground state.", "Dy is calculated as trivalent, with its 4f electrons held in the core, so their moment and levels are left out. Its PAW file is pslibrary's, regenerated with an added f projector that was set by agreement with VASP."], "caution": "Some of these results are doubtful; see the notes after them.", "values": {"net_doping_per_cm3": [1e+18, 1e+19, 1e+20, 1e+21], "seebeck_coefficient_microvolt_per_K": {"300 K": [14, 10, -28, null], "600 K": [21, 16, -27, null], "900 K": [26, 23, -14, null]}, "seebeck_coefficient_with_scattering_by_density_of_states_microvolt_per_K": {"300 K": [-100, -98, -35, null], "600 K": [-82, -79, -49, null], "900 K": [-66, -65, -48, null]}, "conductivity_over_relaxation_time_1e18_per_ohm_m_s": {"300 K": [20, 20, 24, null], "600 K": [27, 27, 29, null], "900 K": [36, 36, 37, null]}, "undoped_seebeck_coefficient_microvolt_per_K": {"300 K": 15, "600 K": 21, "900 K": 27}, "undoped_seebeck_coefficient_with_scattering_by_density_of_states_microvolt_per_K": {"300 K": -101, "600 K": -82, "900 K": -66}, "undoped_conductivity_over_relaxation_time_1e18_per_ohm_m_s": {"300 K": 20, "600 K": 27, "900 K": 36}, "undoped_carriers_of_each_sign_per_cm3": {"300 K": 6.3e+19, "600 K": 8.9e+19, "900 K": 1.3e+20}, "fermi_level_above_the_conduction_band_bottom_eV": {"300 K": [0.21, 0.22, 0.29, null], "600 K": [0.25, 0.26, 0.32, null], "900 K": [0.3, 0.3, 0.35, null]}, "conductivity_mass_in_electron_masses": {"300 K": [0.12, 0.12, 0.13, null], "600 K": [0.13, 0.13, 0.14, null], "900 K": [0.14, 0.14, 0.15, null]}, "seebeck_mass_in_electron_masses": {"300 K": [0.26, 0.26, 0.27, null], "600 K": [0.27, 0.27, 0.27, null], "900 K": [0.28, 0.28, 0.29, null]}, "highest_power_factor_over_relaxation_time_1e10_W_per_m_K2_s": {"300 K": 2.5, "600 K": 12, "900 K": 32}, "doping_at_that_power_factor_per_cm3": {"300 K": 1e+20, "600 K": 7e+20, "900 K": 8e+20}, "seebeck_coefficient_at_that_power_factor_microvolt_per_K": {"300 K": -29, "600 K": -38, "900 K": -59}, "overlap_of_these_bands_eV": 0.24}, "structure": {"cell": {"a": 7.162}, "sites": [["Dy", "4a", 0, 0, 0], ["Cu", "16e", 0.6246, 0.6246, 0.6246], ["In", "4c", 0.25, 0.25, 0.25]], "relaxed_in": "r²SCAN", "starting_structure": "a calculated one from the Materials Project"}, "ground_state": {"method": "r²SCAN", "program": "our DFT code", "energy_above_hull_meV_per_atom": 0, "magnetic_order_without_4f_moments": "none"}, "notes_on_the_results": {"notes": ["The bands are r²SCAN's, corrected by a fit to HSE06's own levels at 56 k-points. Near the edges the fit misses a point that is left out of it by about 6 meV, on average.", "The bands have an overlap of 0.24 eV, against an overlap of 0.29 eV in r²SCAN. A narrow gap or an overlap can change much with the method, and these results with it. The 4f electrons of Dy are held in the core. That leaves out their moments, which would scatter the carriers, and their levels, which may lie in the gap and trap them.", "Within 0.3 eV of their bottom, the conduction bands have minima at X (3 valleys). Valleys with a barrier of under 15 meV between them count as one.", "These bands leave out spin–orbit coupling, which our DFT code can't give with the PAW files that we made to hold 4f in the core. It would change the coefficient wherever it splits or moves a band's edge. In VASP's r²SCAN, the bands have an overlap of 0.29 eV with it, and an overlap of 0.29 eV without.", "If the real crystal has a gap, even HSE06 may leave it too narrow or closed, since the structure was relaxed without one, which can move the bonds that set it.", "The undoped crystal's own electrons and holes change the coefficient by 10 μV/K or more up to 10¹⁹ per cm³ at 300 K, up to 10²⁰ at 600 K and up to 10²⁰ at 900 K, and the second set's often at heavier doping and lower temperature too. Those values, of which some even have their sign reversed, hang on the overlap, and on giving electrons and holes the same relaxation time.", "The undoped values hang on the overlap, and the coefficient above all on the assumption that electrons and holes have the same relaxation time. At 300, 600 and 900 K the two sets disagree even in its sign, so the bands alone don't settle it.", "A null Seebeck coefficient at one doping is where the Fermi level would lie over 0.5 eV beyond the overlap, which wasn't calculated.", "The highest power factor is sought among the dopings of 10¹⁷ to 10²¹ per cm³ that give the coefficient the carriers' own sign, and leave the Fermi level within 0.5 eV of the overlap. At 600 and 900 K it is still rising at one of those limits. At 300, 600 and 900 K its coefficient is under 100 μV/K in size, so the carriers' own conduction of heat would leave a poor thermoelectric."]}, "run_times": {"this_property": ["Our DFT code, r²SCAN single point with band energies, 8 runs (6 atoms, 8×8×8 k-mesh): from 8 s (bands at 4 k-points) to 26 s (bands at 250 k-points) on 4 vCPUs (AMD EPYC), summing to 2.2 min.", "Gaussian-process model of a hybrid's correction to the bands, 3 runs: 2 s each on 4 vCPUs, summing to 6 s.", "Our DFT code, HSE06 single point with band energies, 2 runs (6 atoms, 4×4×4 k-mesh, light settings): 98 s (bands at 20 k-points) and 2.1 min (bands at 28 k-points) on 16 vCPUs (AMD EPYC).", "BoltzTraP2, band interpolation and Boltzmann transport (6 atoms, 6 bands, 625 irreducible k-points): 18 s on 4 vCPUs (Intel Xeon).", "BoltzTraP2, band interpolation and search for valleys (6 atoms, 6 bands, 625 irreducible k-points): 20 s on 4 vCPUs (Intel Xeon).", "Together these used 72 vCPU-minutes."]}}